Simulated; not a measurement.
{"series": "CH3CH2CH2N(CH3)CH3* → CH3CHCH2N(CH3)CH3* + H*, on the clean faces of conductors", "what_changes": "the face", "about": "These values are gathered from the members' own records, and the series may have further members that aren't given here. A pair of members is compared in the methods that have both. The methods disagree on it if two put it in opposite orders, each by more than any stated margin, and it's otherwise too close to tell if one is within that margin. Signs are counted likewise. A percentage is null where the mean size is within the margin. Agreement between methods doesn't show that they're right.", "quantities": [{"quantity": "the reaction's energy, in eV", "methods_and_checks": ["Plane-wave PAW DFT. rev-vdW-DF2 made the structures and vibrations, from starts that learned potentials proposed, and r²SCAN+rVV10, optB88-vdW and RPBE are single points on those structures. optB88-vdW is close kin to rev-vdW-DF2, so their agreement shows little, and RPBE has no dispersion, so it binds large fragments too weakly. A star marks what is adsorbed. Each fragment is alone in its cell on a clean face, where a film that grows is crowded and rough. Energies are electronic, with no zero-point energy unless they say so. Against 9 binding energies of H, O and small molecules on Ru, Rh and Ir, derived from measurements, the mean absolute error was 0.33 eV (29% of the mean size) in rev-vdW-DF2, 0.49 (43%) in r²SCAN+rVV10, 0.33 (29%) in optB88-vdW and 0.29 (25%) in RPBE. In rev-vdW-DF2, all of them were too strong. RPBE's error is mostly that of NH₃ and two alkanes, which it binds too weakly or not at all. In rev-vdW-DF2, 7 differences between them of over 0.2 eV (0.61 on average) were 25% off, and 100% had the right sign. So rev-vdW-DF2 missed our pass mark (0.2 eV and 25%, with differences under 50% off and 85% right in sign). Trends between faces are barely tested. No measured case had a halogen, a precursor or a large ligand, or was on Mo or a compound."], "members": [{"member": "NiSi(010)", "rev-vdW-DF2": -0.64, "r²SCAN+rVV10": -0.89, "optB88-vdW": -0.6, "RPBE": -0.37}, {"member": "NiSi(111)", "rev-vdW-DF2": -0.52, "r²SCAN+rVV10": -0.64, "optB88-vdW": -0.52, "RPBE": -0.36}, {"member": "Ni₂Al₃(10-11)", "rev-vdW-DF2": -0.67, "r²SCAN+rVV10": -0.71, "optB88-vdW": -0.73, "RPBE": -0.43}, {"member": "θ-CuAl₂(001)", "rev-vdW-DF2": 0.01, "r²SCAN+rVV10": 0.06, "optB88-vdW": -0.07, "RPBE": 0.15}, {"member": "θ-CuAl₂(101)", "rev-vdW-DF2": 0.45, "r²SCAN+rVV10": 0.38, "optB88-vdW": 0.44, "RPBE": 0.67}], "agreement": {"margin": 0.05, "all methods but RPBE": {"on_each_member's_sign": {"agree": 4, "disagree": 1}, "on_each_pair's_order": {"agree": 9, "disagree": 1}}, "all methods": {"on_each_member's_sign": {"agree": 4, "disagree": 1}, "on_each_pair's_order": {"agree": 8, "disagree": 1, "too_close_to_tell": 1}}, "r²SCAN+rVV10 against rev-vdW-DF2": {"on_each_member's_sign": {"agree": 4, "disagree": 0, "too_close_to_tell": 1}, "on_each_pair's_order": {"agree": 9, "disagree": 0, "too_close_to_tell": 1}, "mean_difference": -0.086, "mean_absolute_difference_as_percent_of_the_mean_size": 23.1, "mean_absolute_difference_in_changes_between_members_as_percent_of_their_mean_size": 23.5}, "optB88-vdW against rev-vdW-DF2": {"on_each_member's_sign": {"agree": 4, "disagree": 0, "too_close_to_tell": 1}, "on_each_pair's_order": {"agree": 9, "disagree": 0, "too_close_to_tell": 1}, "mean_difference": -0.022, "mean_absolute_difference_as_percent_of_the_mean_size": 8.3, "mean_absolute_difference_in_changes_between_members_as_percent_of_their_mean_size": 10.4}, "RPBE against rev-vdW-DF2": {"on_each_member's_sign": {"agree": 4, "disagree": 0, "too_close_to_tell": 1}, "on_each_pair's_order": {"agree": 8, "disagree": 0, "too_close_to_tell": 2}, "mean_difference": 0.206, "mean_absolute_difference_as_percent_of_the_mean_size": 45.0, "mean_absolute_difference_in_changes_between_members_as_percent_of_their_mean_size": 11.8}}}, {"quantity": "the barrier, as the rise from the reactants to the highest of them, the top and the products, in eV", "methods_and_checks": ["Plane-wave PAW DFT. rev-vdW-DF2 made the structures and vibrations, from starts that learned potentials proposed, and r²SCAN+rVV10, optB88-vdW and RPBE are single points on those structures. optB88-vdW is close kin to rev-vdW-DF2, so their agreement shows little, and RPBE has no dispersion, so it binds large fragments too weakly. A star marks what is adsorbed. Each fragment is alone in its cell on a clean face, where a film that grows is crowded and rough. Energies are electronic, with no zero-point energy unless they say so. Against 15 barriers of small molecules on Ru, Rh, Ir and NiAl, derived from measurements (three are those of functionals that match molecular beams, one of them RPBE), the mean absolute error was 0.41 eV (46% of the mean size) in rev-vdW-DF2, 0.50 (55%) in r²SCAN+rVV10, 0.35 (39%) in optB88-vdW and 0.16 (18%) in RPBE. On average rev-vdW-DF2 put the 7 from the gas 0.56 eV (77%) too low, the 5 splittings on the surface 0.29 eV (31%) too low and the 3 recombinations 0.28 eV (22%) too high. In rev-vdW-DF2, 29 differences between them of over 0.2 eV (0.87 on average) were 58% off, and 86% had the right sign. So rev-vdW-DF2 missed our pass mark (0.2 eV and 25%, with differences under 50% off and 85% right in sign). RPBE met it. Trends between faces are barely tested. No measured case had a halogen, a precursor or a large ligand, or was on Mo or a silicide."], "members": [{"member": "NiSi(010)", "rev-vdW-DF2": 0.94, "r²SCAN+rVV10": 0.95, "optB88-vdW": 1.04, "RPBE": 1.16}, {"member": "NiSi(111)", "rev-vdW-DF2": 1.25, "r²SCAN+rVV10": 1.24, "optB88-vdW": 1.35, "RPBE": 1.49}, {"member": "Ni₂Al₃(10-11)", "rev-vdW-DF2": 0.96, "r²SCAN+rVV10": 1.03, "optB88-vdW": 1.01, "RPBE": 1.23}, {"member": "θ-CuAl₂(001)", "rev-vdW-DF2": 1.27, "r²SCAN+rVV10": 1.27, "optB88-vdW": 1.34, "RPBE": 1.5}, {"member": "θ-CuAl₂(101)", "rev-vdW-DF2": 1.61, "r²SCAN+rVV10": 1.48, "optB88-vdW": 1.69, "RPBE": 1.81}], "agreement": {"margin": 0.05, "all methods but RPBE": {"on_each_member's_sign": {"agree": 5, "disagree": 0}, "on_each_pair's_order": {"agree": 8, "disagree": 0, "too_close_to_tell": 2}}, "all methods": {"on_each_member's_sign": {"agree": 5, "disagree": 0}, "on_each_pair's_order": {"agree": 8, "disagree": 0, "too_close_to_tell": 2}}, "r²SCAN+rVV10 against rev-vdW-DF2": {"on_each_member's_sign": {"agree": 5, "disagree": 0}, "on_each_pair's_order": {"agree": 8, "disagree": 0, "too_close_to_tell": 2}, "mean_difference": -0.012, "mean_absolute_difference_as_percent_of_the_mean_size": 3.6, "mean_absolute_difference_in_changes_between_members_as_percent_of_their_mean_size": 25.5}, "optB88-vdW against rev-vdW-DF2": {"on_each_member's_sign": {"agree": 5, "disagree": 0}, "on_each_pair's_order": {"agree": 8, "disagree": 0, "too_close_to_tell": 2}, "mean_difference": 0.08, "mean_absolute_difference_as_percent_of_the_mean_size": 6.6, "mean_absolute_difference_in_changes_between_members_as_percent_of_their_mean_size": 7.9}, "RPBE against rev-vdW-DF2": {"on_each_member's_sign": {"agree": 5, "disagree": 0}, "on_each_pair's_order": {"agree": 8, "disagree": 0, "too_close_to_tell": 2}, "mean_difference": 0.232, "mean_absolute_difference_as_percent_of_the_mean_size": 19.2, "mean_absolute_difference_in_changes_between_members_as_percent_of_their_mean_size": 9.7}}}]}